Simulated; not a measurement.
{"material": "amorphous SiO₂/largely crystalline HfO₂ with an oxide layer of 75% Sn and 25% C", "family": "dipole layers between amorphous silica and largely crystalline hafnia", "design": {"dopant": "C", "codopant": "Sn", "share": 75}, "added_cations_1e14_per_cm2": {"C": 1.81, "Sn": 5.44}, "method": "Learned potentials made this structure. NEP89 quenched the two films, and PET-MAD relaxed them, and then, with every mass set to 25 u, melted the middle of the stack at 5000 K, held it at 3200 K for 4.5 ps, cooled it to 1400 K in 9 ps and then to 100 K, and relaxed it. r²SCAN at 500 eV (PAW, Γ point, dipole correction) then relaxed it for up to 12 steps, towards 0.12 eV/Å. Atoms tagged 0 stayed where the potentials put them, and those tagged 2 moved as one body. The undoped stacks' and crystalline oxides' values were calculated beforehand in the DFT code, with the same PAW files. A threshold shift is the vacuum step of a blank, which is the same stack with a layer of HfO₂, less this stack's. In trials with C alone, no chain of bonds joined the silica to the hafnia in 12 of 16 cells. The shift of such a cell is that of two separate faces with the oxide between them, and not of a bonded gate stack. About half of the carbon was free CO₂.", "check_against_measurements": "This method missed its check: for six elements, differences between mean shifts were 0.32 V off, where 0.25 was allowed and predicting no change gives 0.44. That supports a large change's direction, and not its size. The other quantities are unchecked. No measured shift was compared for C. No measured shift was compared for Sn.", "limits": "There is no silicon channel, gate metal or fixed charge, and the layer was put at the interface by hand. The potentials have no explicit long-range electrostatics. PET-MAD's energies favour large dipoles more than r²SCAN's do, so it probably exaggerates differences between layers. The slab's free faces can set its gap. The melt's height is fixed by an assumed volume for each oxide, which the added thickness mostly repeats.", "note": "This is one small glass. Its step scatters from glass to glass by 0.6 to 1.2 V, depending on the layer, so only the mean of many is a prediction. A state's shares are as the DFT code divides it among the atoms, and another division would give other shares.", "zero_of_the_shifts": "The blank only adds HfO₂ to HfO₂, which should shift nothing, yet its vacuum step lies 0.26 ± 0.05 V from that of the stack with no layer, for an unknown cause. So the zero of these shifts is unsure by about that much, and those from the blank were mostly more negative than the measured ones. This layer's mean shift is negative from the blank and positive from the stack with no layer, so the calculation doesn't show which way it moves a threshold.", "threshold_shift_of_all_cells_V": {"mean": -0.036, "standard_error": 0.083, "cells": 109, "mean_from_the_stack_with_no_layer": 0.243}, "r2SCAN": {"vacuum_step_hafnia_less_silica_eV": -1.097, "slab_gap_eV": 2.564, "highest_filled_state_shares": {"O": 0.95, "Si": 0.0, "Hf": 0.04, "C": 0.0, "Sn": 0.0}, "lowest_empty_state_shares": {"O": 0.57, "Si": 0.03, "Hf": 0.04, "C": 0.01, "Sn": 0.35}, "threshold_shift_V": 0.55, "largest_force_left_eV_per_angstrom": 0.043, "dopants": {"C": {"effective_coordination_number": 2.49, "oxygen_bond_angstrom": 1.22, "share_of_its_oxygens_on_Si": 0.2, "share_of_its_oxygens_on_Hf": 0.2}, "Sn": {"effective_coordination_number": 5.34, "oxygen_bond_angstrom": 2.053, "share_of_its_oxygens_on_Si": 0.4, "share_of_its_oxygens_on_Hf": 0.6}}, "Si_O_Si_bridges": 40, "oxygens_on_one_Si": 16, "O_O_bonds": 0}, "structure_from_the_learned_potentials": {"cell_angstrom": [10.5, 10.5, 30.0], "elements": "O O Si Si O O O O O Si O O O Si Si Si O O Si O Si O O Si O Si O Si O O O O O O O Si Si O Si O Si Si Si O O O Si Si O Si O O O O Si O O Si O O O O O O Si O O O O O Si O Hf O O O O Hf Hf Hf O O O O O Hf O Hf O Hf O O O O Hf Hf O O Hf O O O Hf Hf Hf O O O O Hf O O Hf O O Hf Hf O O O O O O O O Hf O Hf O O O O Hf O O O Hf Hf O Hf O O Hf O C O Sn Sn O O O C O O O Sn O Sn O O O Sn O Sn O O O O", "tags": "010111000101001111101011001110110110000000100001010000011011101101010011221212221111212121112222121211121222112221121122122111121112122122211212111111111111111111111111", "positions_angstrom": [[4.548, 9.423, 6.477], [9.827, 3.495, 9.534], [1.286, 8.733, 9.086], [0.325, 2.278, 9.996], [3.57, 1.934, 15.793], [3.79, 1.524, 11.12], [8.358, 1.677, 8.647], [8.595, 7.397, 7.94], [8.01, 4.345, 7.752], [4.02, 5.534, 10.297], [7.079, 8.586, 5.987], [10.06, 1.087, 10.754], [4.397, 6.359, 8.864], [4.321, 5.8, 7.367], [4.438, 7.944, 12.221], [4.0, 0.312, 12.194], [9.182, 9.053, 10.122], [2.076, 7.712, 16.873], [2.409, 3.736, 19.63], [0.946, 1.65, 8.629], [9.364, 7.591, 9.366], [2.76, 8.645, 8.398], [5.981, 1.572, 9.878], [9.373, 6.0, 16.178], [8.089, 6.135, 5.761], [7.242, 4.876, 6.408], [4.132, 9.346, 11.434], [4.52, 2.338, 9.924], [8.644, 2.703, 15.91], [6.336, 0.711, 5.505], [4.684, 6.594, 11.34], [2.477, 5.367, 10.894], [6.229, 2.314, 7.544], [5.924, 8.196, 12.952], [1.56, 4.176, 13.286], [0.662, 1.818, 7.018], [0.393, 9.435, 6.411], [3.767, 2.085, 8.479], [6.037, 2.273, 5.947], [2.039, 2.406, 6.442], [8.977, 3.139, 8.216], [6.831, 1.205, 8.545], [10.204, 10.001, 11.003], [0.237, 0.528, 6.112], [6.647, 10.227, 7.924], [4.456, 2.57, 5.806], [3.451, 2.866, 7.061], [1.367, 4.812, 14.764], [1.895, 8.942, 5.969], [1.349, 4.481, 11.694], [9.952, 2.892, 6.933], [6.951, 3.549, 5.435], [3.434, 4.455, 7.344], [9.718, 8.455, 5.818], [8.378, 7.651, 6.353], [4.586, 3.977, 10.197], [1.361, 3.031, 10.967], [3.227, 8.516, 6.824], [9.947, 9.877, 12.575], [10.375, 5.158, 11.701], [2.026, 6.223, 14.767], [3.613, 6.975, 6.497], [9.863, 7.567, 15.818], [7.607, 5.375, 12.467], [6.135, 9.835, 6.426], [8.677, 6.538, 10.37], [0.512, 7.299, 9.262], [9.208, 7.115, 13.03], [0.296, 9.447, 8.024], [5.799, 5.492, 6.801], [8.993, 5.969, 11.844], [1.205, 9.539, 10.488], [1.57, 0.146, 23.035], [5.405, 8.9, 22.556], [6.679, 1.656, 18.708], [0.202, 0.15, 24.508], [1.371, 7.091, 20.861], [9.407, 1.896, 24.136], [1.57, 7.146, 23.034], [9.407, 8.894, 24.138], [3.391, 7.769, 13.396], [4.174, 6.905, 20.231], [6.992, 7.412, 17.092], [6.586, 5.532, 18.813], [5.45, 7.149, 24.514], [5.498, 1.911, 17.046], [8.262, 0.146, 24.564], [5.995, 5.726, 16.803], [2.682, 1.896, 22.752], [5.495, 5.339, 20.461], [10.42, 4.926, 15.478], [9.377, 7.113, 20.299], [0.203, 7.149, 24.509], [8.262, 3.646, 24.562], [4.155, 8.894, 24.139], [6.819, 7.146, 23.04], [6.4, 3.563, 20.946], [0.155, 5.402, 22.551], [5.236, 8.861, 20.394], [7.93, 1.896, 22.752], [5.371, 6.414, 14.926], [1.36, 8.792, 18.996], [3.513, 7.298, 15.382], [1.57, 3.646, 23.035], [7.822, 7.209, 18.842], [8.262, 7.145, 24.565], [5.451, 0.148, 24.513], [7.931, 5.397, 22.751], [1.862, 5.166, 18.985], [5.357, 1.829, 20.338], [7.933, 8.895, 22.752], [5.451, 3.648, 24.514], [4.154, 5.395, 24.14], [9.619, 3.816, 20.179], [1.515, 3.746, 21.003], [4.155, 1.895, 24.141], [8.039, 0.181, 19.239], [6.616, 7.117, 20.89], [0.156, 8.9, 22.552], [5.404, 5.401, 22.557], [4.105, 0.176, 20.68], [0.202, 3.647, 24.507], [3.01, 3.647, 24.562], [9.505, 1.432, 18.681], [5.825, 3.742, 16.646], [10.477, 1.984, 20.272], [4.18, 1.476, 18.514], [6.82, 0.145, 23.041], [6.629, 0.274, 20.894], [6.798, 9.001, 19.13], [9.291, 0.03, 20.781], [3.01, 0.146, 24.563], [2.796, 7.178, 18.756], [0.155, 1.901, 22.55], [2.684, 8.896, 22.748], [1.342, 0.191, 20.744], [9.406, 5.396, 24.137], [6.818, 3.646, 23.04], [5.404, 1.901, 22.556], [2.704, 0.174, 19.132], [3.872, 8.972, 18.848], [3.009, 7.146, 24.562], [10.474, 8.876, 20.461], [2.682, 5.396, 22.75], [8.946, 1.596, 15.897], [5.376, 0.538, 13.057], [2.488, 0.075, 15.145], [9.705, 8.72, 14.099], [2.742, 0.348, 13.219], [7.716, 8.726, 14.556], [2.435, 3.876, 15.724], [2.473, 2.595, 15.57], [1.9, 10.499, 17.128], [9.361, 9.072, 18.419], [4.138, 6.4, 17.289], [7.098, 6.731, 13.872], [1.778, 2.308, 19.089], [0.485, 8.936, 17.092], [0.788, 9.456, 15.065], [9.24, 0.467, 15.857], [7.931, 5.694, 15.433], [0.104, 5.483, 20.439], [6.357, 0.62, 15.858], [5.974, 9.803, 14.459], [1.462, 1.956, 15.176], [4.148, 9.347, 15.414], [9.3, 6.028, 17.782], [4.007, 3.788, 19.934]]}, "structure_after_r2SCAN": {"cell_angstrom": [10.5, 10.5, 30.0], "elements": "O O Si Si O O O O O Si O O O Si Si Si O O Si O Si O O Si O Si O Si O O O O O O O Si Si O Si O Si Si Si O O O Si Si O Si O O O O Si O O Si O O O O O O Si O O O O O Si O Hf O O O O Hf Hf Hf O O O O O Hf O Hf O Hf O O O O Hf Hf O O Hf O O O Hf Hf Hf O O O O Hf O O Hf O O Hf Hf O O O O O O O O Hf O Hf O O O O Hf O O O Hf Hf O Hf O O Hf O C O Sn Sn O O O C O O O Sn O Sn O O O Sn O Sn O O O O", "tags": "010111000101001111101011001110110110000000100001010000011011101101010011221212221111212121112222121211121222112221121122122111121112122122211212111111111111111111111111", "positions_angstrom": [[4.548, 9.423, 6.477], [9.828, 3.475, 9.546], [1.286, 8.733, 9.086], [0.335, 2.259, 9.992], [4.083, 1.743, 15.675], [3.878, 1.431, 11.091], [8.358, 1.677, 8.647], [8.595, 7.397, 7.94], [8.01, 4.345, 7.752], [4.17, 5.486, 10.278], [7.079, 8.586, 5.987], [10.073, 1.071, 10.767], [4.397, 6.359, 8.864], [4.321, 5.8, 7.367], [4.807, 7.861, 12.13], [4.263, 0.184, 12.074], [9.201, 9.01, 10.174], [2.584, 7.437, 16.784], [3.101, 3.503, 19.451], [0.946, 1.65, 8.629], [9.377, 7.569, 9.367], [2.76, 8.645, 8.398], [6.014, 1.544, 9.882], [9.869, 5.816, 16.05], [8.089, 6.135, 5.761], [7.242, 4.876, 6.408], [4.442, 9.226, 11.301], [4.557, 2.3, 9.906], [9.202, 2.506, 15.92], [6.336, 0.711, 5.505], [4.951, 6.471, 11.301], [2.649, 5.325, 10.879], [6.229, 2.314, 7.544], [6.331, 8.092, 12.8], [1.898, 3.969, 13.187], [0.662, 1.818, 7.018], [0.393, 9.435, 6.411], [3.767, 2.085, 8.479], [6.037, 2.273, 5.947], [2.039, 2.406, 6.442], [8.977, 3.139, 8.216], [6.831, 1.205, 8.545], [10.236, 9.984, 11.023], [0.237, 0.528, 6.112], [6.647, 10.227, 7.924], [4.456, 2.57, 5.806], [3.451, 2.866, 7.061], [1.861, 4.616, 14.665], [1.895, 8.942, 5.969], [1.572, 4.368, 11.646], [9.952, 2.892, 6.933], [6.951, 3.549, 5.435], [3.434, 4.455, 7.344], [9.718, 8.455, 5.818], [8.378, 7.651, 6.353], [4.702, 3.927, 10.162], [1.489, 2.962, 10.857], [3.227, 8.516, 6.824], [10.058, 9.87, 12.612], [10.619, 5.058, 11.681], [2.605, 5.984, 14.609], [3.613, 6.975, 6.497], [10.342, 7.384, 15.693], [7.911, 5.245, 12.455], [6.135, 9.835, 6.426], [8.804, 6.423, 10.334], [0.512, 7.299, 9.262], [9.523, 7.063, 12.905], [0.296, 9.447, 8.024], [5.799, 5.492, 6.801], [9.246, 5.863, 11.777], [1.231, 9.53, 10.49], [2.345, -0.088, 22.878], [6.18, 8.666, 22.399], [7.345, 1.398, 18.478], [0.977, -0.084, 24.351], [2.123, 6.842, 20.682], [10.182, 1.662, 23.978], [2.344, 6.912, 22.877], [10.182, 8.661, 23.981], [3.826, 7.743, 13.366], [4.873, 6.684, 20.103], [7.56, 7.214, 17.032], [7.227, 5.274, 18.662], [6.225, 6.915, 24.357], [6.09, 1.73, 16.875], [9.037, -0.088, 24.406], [6.544, 5.548, 16.712], [3.457, 1.662, 22.594], [6.172, 5.082, 20.321], [10.928, 4.758, 15.376], [10.103, 6.877, 20.166], [0.978, 6.915, 24.351], [9.037, 3.413, 24.405], [4.929, 8.661, 23.982], [7.594, 6.912, 22.883], [7.112, 3.325, 20.777], [0.93, 5.168, 22.394], [5.911, 8.605, 20.253], [8.705, 1.663, 22.595], [5.846, 6.263, 14.843], [2.002, 8.586, 18.873], [4.011, 7.121, 15.3], [2.344, 3.412, 22.877], [8.46, 6.959, 18.741], [9.036, 6.912, 24.408], [6.225, -0.086, 24.356], [8.706, 5.163, 22.594], [2.519, 4.925, 18.823], [6.091, 1.597, 20.173], [8.708, 8.662, 22.595], [6.226, 3.414, 24.357], [4.929, 5.162, 23.983], [10.333, 3.58, 20.096], [2.258, 3.519, 20.849], [4.93, 1.661, 23.984], [8.729, -0.03, 19.084], [7.339, 6.854, 20.727], [0.93, 8.667, 22.394], [6.179, 5.167, 22.4], [4.842, -0.062, 20.529], [0.977, 3.414, 24.349], [3.784, 3.413, 24.405], [10.202, 1.219, 18.55], [6.336, 3.57, 16.525], [11.19, 1.749, 20.14], [4.839, 1.247, 18.368], [7.594, -0.089, 22.884], [7.396, 0.117, 20.74], [7.478, 8.788, 19.044], [10.008, -0.186, 20.637], [3.785, -0.088, 24.406], [3.418, 6.966, 18.692], [0.93, 1.667, 22.392], [3.458, 8.663, 22.591], [2.076, -0.037, 20.615], [10.181, 5.162, 23.979], [7.593, 3.413, 22.883], [6.178, 1.668, 22.399], [3.398, -0.059, 18.998], [4.527, 8.732, 18.717], [3.784, 6.912, 24.404], [11.153, 8.666, 20.343], [3.457, 5.163, 22.593], [9.475, 1.39, 15.888], [5.659, 0.424, 12.894], [2.96, -0.112, 15.057], [10.063, 8.611, 14.072], [3.042, 0.133, 13.133], [8.074, 8.577, 14.526], [2.949, 3.684, 15.6], [2.982, 2.402, 15.481], [2.469, 10.256, 17.029], [9.988, 8.842, 18.287], [4.697, 6.209, 17.192], [7.514, 6.643, 13.814], [2.46, 2.078, 18.93], [1.062, 8.702, 16.98], [1.248, 9.268, 14.965], [9.725, 0.248, 15.836], [8.426, 5.526, 15.311], [0.826, 5.243, 20.303], [6.893, 0.543, 15.557], [6.367, 9.698, 14.258], [1.954, 1.762, 15.132], [4.65, 9.205, 15.347], [9.878, 5.812, 17.653], [4.702, 3.576, 19.739]]}, "run_times": ["melt and quench of 2 cells with the learned potential PET-MAD, 64 runs (168 atoms): 2,251 to 5,944 s each on 4 vCPUs (AMD EPYC, Intel Xeon).", "r²SCAN relaxation, 119 runs (168 atoms): 182 to 920 s each on 16 vCPUs (AMD EPYC, Intel Xeon).", "HSE06 single point, 4 runs (168 atoms): 528 to 928 s each on 16 vCPUs (AMD EPYC, Intel Xeon)."]}